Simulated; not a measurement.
{"material": "amorphous P₀.₇Si₀.₃O₂.₃₅ on Si₃Ge", "family": "amorphous insulators on silicon, germanium and other cubic channels", "design": {"channel": "Si3Ge", "host": "P", "guest": "Si", "share": 0.3, "nitrogen": 0}, "what": "one cell of amorphous P₀.₇Si₀.₃O₂.₃₅", "formula": "O80P24Si10", "method": "Quenched from the melt with the learned potential PET-MAD, which also gave the vibrations, and relaxed with its cell in r²SCAN (our DFT code). The gap with vibrations is from one snapshot, so its difference from the gap at rest is noisy. A gap is at Γ. It passes over one filled level for every 20 anions, and up to as many empty ones that are spread over fewer than ten atoms. The optical permittivity is from r²SCAN in VASP.", "check_against_measurements": {"summary": "This method failed its check, against internal photoemission from one group on 12 channels and photoemission from seven groups on silicon. Between channels, a change in the insulator's conduction edge over the channel's valence edge was 0.68 eV off (root mean square), where 0.5 was allowed and predicting no change gives 0.70. A change of insulator was 0.69 eV off for electrons, against 0.64, and 0.87 for holes, against 0.92. Without silica, both were about twice as far off as predicting no change. Against internal photoemission, the conduction edges of insulators other than silica lay 0.5 eV too low on silicon, on average, and 0.5 eV too high on germanium. Barriers for holes were 0.7 eV too high on average, and Al₂O₃'s and HfO₂'s on silicon 0.9 to 2.3 eV too high. Nine of the alloy channels weren't compared, SiGe among them. The channel's gap, which the barrier for electrons subtracts, is unchecked, as are the density, the permittivity and the bonds.", "properties": {}}, "caveats": ["By our own rule, a cell is partly crystallised if its cations' strongest Bragg peak is over half a perfect crystal's. Glassy ones have 0.15 to 0.4 of it, and some lie between.", "The hybrid's gaps of these glasses can miss those of real films by about 2 eV either way. Silica's is 9.9 eV against a measured 8.9 (Afanas'ev and Stesmans, 2000)."], "quench_ps": 13.8, "partly_crystallised": false, "density_g_cm3": 1.861, "optical_permittivity_zz": 1.933, "gap_ev": {"r2scan": 4.935, "hse06": 6.072, "dielectric_dependent_pbe0": 9.717, "dielectric_dependent_pbe0_with_vibrations": 9.378}, "cations": {"P": {"anions_around": 3.958, "median_bond_angstrom": 1.575}, "Si": {"anions_around": 4.1, "median_bond_angstrom": 1.624}}, "largest_force_left_ev_angstrom": 0.045, "structure_from_learned_potential": {"lattice_angstrom": [[12.686, 0.0, 0.0], [0.0, 12.686, 0.0], [0.0, 0.0, 12.686]], "sites_fractional": [["O", 0.1553, 0.4894, 0.6319], ["P", 0.5973, 0.2648, 0.704], ["P", 0.3949, 0.1994, 0.7886], ["P", 0.4299, 0.6944, 0.1855], ["Si", 0.0779, 0.1315, 0.9909], ["O", 0.2057, 0.3398, 0.2129], ["O", 0.6215, 0.1496, 0.0667], ["O", 0.9331, 0.1717, 0.7755], ["Si", 0.8611, 0.4002, 0.9455], ["O", 0.1785, 0.1573, 0.2972], ["O", 0.4143, 0.7999, 0.2232], ["O", 0.5637, 0.2964, 0.5997], ["P", 0.1796, 0.1958, 0.415], ["O", 0.2541, 0.6492, 0.5901], ["O", 0.5283, 0.6589, 0.9034], ["O", 0.0407, 0.4565, 0.2973], ["O", 0.7692, 0.0191, 0.1187], ["O", 0.3779, 0.7916, 0.5146], ["O", 0.7753, 0.7979, 0.8424], ["P", 0.1435, 0.614, 0.6431], ["O", 0.0637, 0.6429, 0.5526], ["Si", 0.7268, 0.0582, 0.755], ["P", 0.0111, 0.5735, 0.2647], ["P", 0.7098, 0.1121, 0.1459], ["O", 0.0718, 0.1479, 0.4574], ["O", 0.9805, 0.9783, 0.7965], ["O", 0.0919, 0.0015, 0.0463], ["O", 0.7858, 0.0086, 0.3407], ["O", 0.5321, 0.4373, 0.2234], ["P", 0.0983, 0.3703, 0.9266], ["O", 0.0159, 0.0831, 0.625], ["Si", 0.9539, 0.6159, 0.4938], ["P", 0.8844, 0.4196, 0.608], ["O", 0.7418, 0.7928, 0.6415], ["O", 0.9046, 0.5581, 0.204], ["O", 0.4552, 0.6257, 0.7151], ["O", 0.565, 0.5401, 0.0504], ["O", 0.8236, 0.4281, 0.0644], ["O", 0.7021, 0.5429, 0.1884], ["O", 0.3152, 0.1724, 0.1433], ["O", 0.6476, 0.0967, 0.4619], ["P", 0.182, 0.972, 0.9683], ["O", 0.7934, 0.4855, 0.6608], ["P", 0.098, 0.3931, 0.6929], ["Si", 0.3646, 0.0815, 0.0724], ["O", 0.7747, 0.2195, 0.1605], ["O", 0.5064, 0.2597, 0.7919], ["O", 0.7993, 0.8756, 0.4801], ["O", 0.1312, 0.4113, 0.8088], ["Si", 0.8116, 0.4746, 0.1789], ["P", 0.0452, 0.0401, 0.5129], ["O", 0.144, 0.3171, 0.4084], ["O", 0.9846, 0.4257, 0.9338], ["O", 0.831, 0.2807, 0.9206], ["O", 0.7709, 0.0906, 0.8697], ["O", 0.8288, 0.0431, 0.676], ["P", 0.54, 0.0651, 0.0152], ["O", 0.6398, 0.5671, 0.7689], ["O", 0.3783, 0.5971, 0.4388], ["O", 0.4764, 0.0249, 0.1154], ["O", 0.4007, 0.0959, 0.7414], ["O", 0.929, 0.0242, 0.4643], ["O", 0.6671, 0.9432, 0.7456], ["O", 0.9327, 0.8703, 0.3283], ["O", 0.3121, 0.2673, 0.8297], ["O", 0.9523, 0.2434, 0.2577], ["O", 0.1732, 0.0838, 0.9088], ["O", 0.1162, 0.2942, 0.6401], ["P", 0.2954, 0.5949, 0.3455], ["P", 0.8394, 0.2603, 0.261], ["P", 0.8717, 0.9376, 0.3968], ["O", 0.2902, 0.9883, 0.0363], ["O", 0.5941, 0.7626, 0.7561], ["O", 0.1706, 0.4108, 0.0053], ["O", 0.9491, 0.1214, 0.9823], ["O", 0.3439, 0.6099, 0.2355], ["O", 0.8573, 0.6922, 0.5264], ["P", 0.7034, 0.8262, 0.7587], ["Si", 0.201, 0.2142, 0.1834], ["P", 0.8453, 0.8065, 0.5748], ["O", 0.6532, 0.155, 0.7134], ["O", 0.9409, 0.8473, 0.6218], ["O", 0.67, 0.3493, 0.7622], ["O", 0.7807, 0.2077, 0.358], ["O", 0.19, 0.8729, 0.9117], ["O", 0.9764, 0.4338, 0.6931], ["O", 0.4425, 0.1354, 0.9763], ["O", 0.0771, 0.2528, 0.9153], ["O", 0.6472, 0.1081, 0.257], ["O", 0.5871, 0.9924, 0.9411], ["O", 0.0964, 0.6284, 0.2121], ["P", 0.9449, 0.0587, 0.7235], ["P", 0.7082, 0.1039, 0.3665], ["P", 0.4673, 0.5861, 0.9833], ["Si", 0.874, 0.1643, 0.8922], ["O", 0.3942, 0.5099, 0.9424], ["O", 0.8591, 0.3132, 0.5757], ["O", 0.973, 0.627, 0.3691], ["O", 0.2355, 0.4933, 0.3476], ["O", 0.113, 0.1926, 0.0992], ["O", 0.8046, 0.3796, 0.2659], ["O", 0.5381, 0.6399, 0.2166], ["P", 0.5478, 0.649, 0.7772], ["P", 0.3168, 0.6981, 0.498], ["O", 0.1246, 0.657, 0.7462], ["O", 0.9198, 0.4947, 0.5153], ["P", 0.5815, 0.5277, 0.1744], ["O", 0.7923, 0.4748, 0.8686], ["Si", 0.1532, 0.3968, 0.3107], ["Si", 0.7205, 0.4669, 0.7655], ["O", 0.2739, 0.1765, 0.4757], ["O", 0.1186, 0.9539, 0.5015], ["O", 0.419, 0.6719, 0.0644], ["O", 0.235, 0.6923, 0.3933]]}, "structure_after_r2scan": {"lattice_angstrom": [[12.908, 0.912, 0.65], [0.912, 11.879, 0.231], [0.65, 0.231, 13.517]], "sites_fractional": [["O", 0.1447, 0.4805, 0.6058], ["P", 0.6143, 0.3004, 0.7396], ["P", 0.4345, 0.195, 0.8209], ["P", 0.3864, 0.6901, 0.1745], ["Si", 0.1064, 0.126, 0.982], ["O", 0.1946, 0.3368, 0.1962], ["O", 0.6326, 0.1324, 0.0962], ["O", 0.9711, 0.1559, 0.7777], ["Si", 0.8737, 0.4184, 0.941], ["O", 0.1673, 0.1363, 0.2638], ["O", 0.3495, 0.8052, 0.2024], ["O", 0.5959, 0.3445, 0.6409], ["P", 0.1764, 0.1586, 0.3761], ["O", 0.2007, 0.6679, 0.5648], ["O", 0.484, 0.6995, 0.9105], ["O", 0.0183, 0.4496, 0.2889], ["O", 0.7943, 0.9998, 0.152], ["O", 0.3309, 0.7915, 0.4751], ["O", 0.7781, 0.7642, 0.8382], ["P", 0.0995, 0.6127, 0.6096], ["O", 0.0317, 0.628, 0.5173], ["Si", 0.7612, 0.073, 0.7822], ["P", 0.9741, 0.5794, 0.2704], ["P", 0.7213, 0.1023, 0.1685], ["O", 0.0745, 0.115, 0.4308], ["O", 0.0312, 0.9426, 0.7598], ["O", 0.148, 0.9977, 0.0524], ["O", 0.7979, 0.0241, 0.3621], ["O", 0.5649, 0.4268, 0.1806], ["P", 0.1057, 0.3763, 0.897], ["O", 0.027, 0.0813, 0.6079], ["Si", 0.9172, 0.605, 0.4905], ["P", 0.879, 0.4121, 0.6315], ["O", 0.7168, 0.8145, 0.6646], ["O", 0.8853, 0.577, 0.2003], ["O", 0.4631, 0.703, 0.7215], ["O", 0.5694, 0.572, 0.0335], ["O", 0.8469, 0.4438, 0.0585], ["O", 0.6912, 0.5753, 0.1611], ["O", 0.3185, 0.1594, 0.1213], ["O", 0.6331, 0.1262, 0.4659], ["P", 0.2325, 0.9535, 0.9671], ["O", 0.7921, 0.4983, 0.6886], ["P", 0.1023, 0.3801, 0.6756], ["Si", 0.3952, 0.0665, 0.0587], ["O", 0.7696, 0.2189, 0.1663], ["O", 0.5099, 0.289, 0.8123], ["O", 0.7807, 0.9029, 0.51], ["O", 0.1383, 0.4011, 0.7785], ["Si", 0.8071, 0.4971, 0.1629], ["P", 0.0453, 0.0183, 0.5066], ["O", 0.1386, 0.2926, 0.3845], ["O", 0.9899, 0.4453, 0.906], ["O", 0.8623, 0.2901, 0.919], ["O", 0.8087, 0.0965, 0.8837], ["O", 0.8583, 0.0462, 0.6967], ["P", 0.5803, 0.0382, 0.0427], ["O", 0.629, 0.6055, 0.7939], ["O", 0.3295, 0.5812, 0.4221], ["O", 0.4929, 0.9999, 0.1224], ["O", 0.4742, 0.0951, 0.7634], ["O", 0.9257, 0.022, 0.4823], ["O", 0.6942, 0.9676, 0.7872], ["O", 0.9311, 0.8446, 0.3764], ["O", 0.3376, 0.2326, 0.881], ["O", 0.9383, 0.2271, 0.2519], ["O", 0.1989, 0.0606, 0.8969], ["O", 0.1336, 0.272, 0.629], ["P", 0.2566, 0.5895, 0.3351], ["P", 0.8268, 0.2653, 0.2532], ["P", 0.8681, 0.9388, 0.4278], ["O", 0.3439, 0.9789, 0.0018], ["O", 0.5844, 0.8169, 0.8031], ["O", 0.1747, 0.4207, 0.9585], ["O", 0.9849, 0.1044, 0.9735], ["O", 0.3164, 0.5981, 0.2317], ["O", 0.8207, 0.6932, 0.5396], ["P", 0.7034, 0.837, 0.7833], ["Si", 0.198, 0.2063, 0.1596], ["P", 0.819, 0.8094, 0.5918], ["O", 0.681, 0.1818, 0.7496], ["O", 0.9166, 0.826, 0.6284], ["O", 0.6663, 0.3791, 0.8054], ["O", 0.7574, 0.234, 0.3516], ["O", 0.2483, 0.838, 0.9326], ["O", 0.9778, 0.4236, 0.6905], ["O", 0.4936, 0.1171, 0.9844], ["O", 0.091, 0.2511, 0.9023], ["O", 0.6518, 0.1105, 0.2745], ["O", 0.6547, 0.953, 0.9909], ["O", 0.0559, 0.647, 0.2368], ["P", 0.9782, 0.0448, 0.716], ["P", 0.7014, 0.1237, 0.3755], ["P", 0.4625, 0.595, 0.9788], ["Si", 0.9109, 0.1608, 0.8923], ["O", 0.4345, 0.4968, 0.9353], ["O", 0.8555, 0.2981, 0.6228], ["O", 0.9092, 0.6094, 0.3725], ["O", 0.2019, 0.4866, 0.3366], ["O", 0.1201, 0.2048, 0.0773], ["O", 0.7924, 0.3962, 0.2457], ["O", 0.5015, 0.6408, 0.2005], ["P", 0.5341, 0.7039, 0.7966], ["P", 0.266, 0.705, 0.4701], ["O", 0.0539, 0.6517, 0.7054], ["O", 0.9012, 0.4774, 0.5299], ["P", 0.5825, 0.54, 0.1471], ["O", 0.7867, 0.5004, 0.8842], ["Si", 0.1374, 0.3879, 0.297], ["Si", 0.7179, 0.4957, 0.7935], ["O", 0.2749, 0.1173, 0.4154], ["O", 0.11, 0.9086, 0.4995], ["O", 0.3815, 0.654, 0.0653], ["O", 0.1915, 0.7033, 0.3752]]}, "run_times": ["r²SCAN and HSE06 on the channel's crystal in our DFT code (8 atoms): 120 s on 16 vCPUs (Intel Xeon).", "melt, quench and vibrations of the glass with PET-MAD, 6 runs (114 atoms): 2,326 to 2,442 s each on 4 vCPUs (AMD EPYC).", "r²SCAN relaxation of the glass in our DFT code, 5 runs (114 atoms): 423 to 877 s each on 16 vCPUs (AMD EPYC, Intel Xeon).", "levels of the glass in our DFT code, once with HSE06 and twice with dielectric-dependent PBE0, 5 runs (114 atoms): 280 to 1,039 s each on 16 vCPUs (AMD EPYC, Intel Xeon).", "r²SCAN relaxation of the glass in our DFT code, with no result: 3,830 s on 16 vCPUs (AMD EPYC).", "melt and quench of the insulator on the channel with PET-MAD, 10 runs (228 atoms): 974 to 1,493 s each on 16 vCPUs (AMD EPYC).", "r²SCAN relaxation of the stack in our DFT code, 10 runs (228 atoms): 219 to 529 s each on 16 vCPUs (Intel Xeon)."]}